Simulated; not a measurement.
{"formula": "ZrSe3", "space_group": "Cmcm", "property": "core-level shift in X-ray photoemission", "of": {"line": "Zr 3d", "reference": "zirconium, in space group 194"}, "method": {"name": "r²SCAN without spin–orbit coupling, with a core electron taken out of one atom in a supercell of 64 atoms, and the valence electrons relaxed (ΔSCF). Our own script subtracts the reference crystal's result", "program": "VASP 6.6.1, with our DFT code and pydefect 0.10.1 for a charged supercell's images", "known_error": "In our tests on 31 lines of mostly covalent crystals with a gap and no oxygen or halogen, it missed the measured shifts by 0.3 eV on average, usually too high, and by about 0.9 in diamond, AlN and ZnS, while in ionic oxides most shifts were about 1 eV too high."}, "notes": ["The hole leaves the supercell charged. The screening part includes a correction of +0.10 eV for its periodic images, with the electrons' permittivity of 6.2 to 11.0 that our DFT code gives in r²SCAN.", "Counted from the valence band's top, as the known error's measurements of such crystals are too, a shift tells as much of that top as of the atom's charge. Counted from the Fermi level, as most spectra are, the line would lie higher by up to that top's real distance from the conduction band. The top is r²SCAN's, whose error differs between kinds of state, so a small shift between two crystals with unlike tops may be the functional's.", "A positive shift is a higher binding energy than the reference's. The initial-state part is from the level's depth in the ground state, and the screening part is positive where the hole is screened less well than in the reference. Satellites, vibrations and surfaces are left out.", "The level's depth is from the crystal's own cell, and the screening part from two runs of the supercell with the same settings, with the hole and without. There the hole's atom is a species of its own, and the others may have softer PAW files.", "The reference was calculated at its measured structure."], "caution": "The crystal's structure or ground state is in some doubt; see the notes after the results.", "structure": {"cell": {"a": 5.436, "b": 19.131, "c": 3.763}, "sites": [["Zr", "4c", 0, 0.173, 0.25], ["Se", "4c", 0, 0.7232, 0.25], ["Se", "8g", 0.2162, 0.9121, 0.25]], "relaxed_in": "r²SCAN+rVV10", "starting_structure": "a calculated one from the Alexandria database"}, "values": {"binding_energy_from_the_valence_band_top_eV": 180.04, "binding_energy_shift_eV": 1.24, "initial_state_part_eV": 0.58, "screening_part_eV": 0.66, "counted_from": "the valence band's top", "reference_counted_from": "the Fermi level"}, "ground_state": {"method": "r²SCAN+rVV10", "program": "our DFT code", "energy_above_hull_meV_per_atom": 6, "magnetic_order": "none"}, "notes_on_the_results": {"notes": ["The remaining notes are on the crystal's structure and ground state.", "The crystal lies 6 meV per atom above another structure of this formula, a measured one (COD 1538873) in space group P2_1/m.", "At its size, the gap in r²SCAN+rVV10 is typically 20 to 40% too narrow, by our tests, and can be under half the real one."]}, "run_times": {"this_property": ["Our DFT code, r²SCAN DFPT permittivity and Born charges with their ground state (8 atoms, 160 k-points, 540-point k-mesh for the density and further k-points of its own for the field's response): 51 s on 16 vCPUs (AMD EPYC).", "pydefect, image-charge correction: 2 s on 4 vCPUs (Intel Xeon).", "Its runs, timed or not, include those on its reference."]}}